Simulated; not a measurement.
{"formula": "Ca2FeRhO6", "space_group": "P-1", "property": "magnetic moments under pressure", "method": {"name": "r²SCAN+U (U = 2.5 eV on Fe), from cells of slightly less and more volume with the shape and atoms relaxed, at 0 K", "program": "dft", "known_error": "In our tests of r²SCAN on three strongly magnetic metals, the net moment's fall with pressure was within 12% of the measured one in two of them, but three times too small in YFe₂, and in 29 crystals whose d ln m/d ln V was 1 or more, another meta-GGA found no magnetic order in half, and typically differed by a factor of two in the rest."}, "notes": ["The remaining notes are on the crystal's structure and ground state.", "The crystal's structure is within 0.1 Å of space group C2/m.", "r²SCAN+U can choose the wrong magnetic order, or give one to a crystal that really has none."], "caution": "The crystal's structure or ground state is in some doubt; see the notes after the results.", "values": {"log_moment_slope_with_log_volume": 0.22, "hydrostatic_bulk_modulus_GPa": 170}, "structure": {"cell": {"a": 5.399, "b": 5.42, "c": 9.364, "alpha": 73.5, "beta": 73.66, "gamma": 60.81}, "sites": [["Ca", "2i", 0.1367, 0.1129, 0.6223], ["Ca", "2i", 0.3582, 0.3921, 0.8727], ["Fe", "1a", 0, 0, 0], ["Fe", "1h", 0.5, 0.5, 0.5], ["Rh", "2i", 0.2526, 0.2489, 0.2485], ["O", "2i", 0.1076, 0.5921, 0.0958], ["O", "2i", 0.143, 0.6511, 0.6496], ["O", "2i", 0.2262, 0.0293, 0.1249], ["O", "2i", 0.2864, 0.4618, 0.3723], ["O", "2i", 0.3431, 0.8536, 0.8446], ["O", "2i", 0.3968, 0.9018, 0.3992]], "relaxed_in": "r²SCAN+U (U = 2.5 eV on Fe)", "starting_structure": "a calculated one from the Alexandria database"}, "ground_state": {"method": "r²SCAN+U", "program": "dft", "energy_above_hull_meV_per_atom": 26, "magnetic_order": "ferrimagnetic"}, "notes_on_the_results": {"notes": ["With 2% less and more volume (steps of 0.02 in ln V), and the shape and atoms relaxed, in the same magnetic order, the pressure changes by +3.54 and −3.27 GPa, which is a bulk modulus of 170 GPa. Each 1% of volume changes a by 0.37%, b by 0.36% and c by 0.35%, and the angles too.", "The integral of the spin density's size, which is 0.63 μB per atom, changes by −0.47% when squeezed and by +0.40% when stretched, so d ln m/d ln V is 0.22. The net moment doesn't change.", "The remaining notes are on the crystal's structure and ground state.", "The crystal's relaxation began in space group R-3 with 10 atoms in the primitive cell, and didn't keep that symmetry.", "Another structure of this formula, one from Alexandria in space group P2_1/c, lies 19 meV per atom below the crystal.", "The crystal comes out as a metal with its U, which suits insulators: a U favours moments, and an order of charges or orbitals that would open a gap can be missed.", "The ground state leaves out spin–orbit coupling, which is strong on Rh, and can change or remove the moments, and with them the order and any gap."]}, "run_times": {"this_property": ["r²SCAN+U relaxation in a fixed cell, 9 runs (40 atoms, 216 k-points, spin-polarised): from 4.8 min to 9.0 min (both of those: 4 steps) on 16 vCPUs, summing to 67 min."]}}